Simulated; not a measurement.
{"formula": "Ca2PdAu3Zn4", "space_group": "P-4m2", "property": "electric field gradients and quadrupole couplings", "method": {"name": "r²SCAN", "program": "our DFT code", "known_error": "These runs use's own PAW data, which differ from the ground state's."}, "notes": ["The gradients are for atoms at rest. Vzz is the tensor's principal value of largest size. A coupling is the size of eQVzz/h, for the isotope's tabulated quadrupole moment Q (Stone, IAEA, INDC(NDS)-0833, 2021). A site's number counts its element's sites in the structure's order.", "Spin–orbit coupling is left out, which can move the gradients at and beside Au. In our tests it moved some heavy elements' by next to nothing, and Bi's in Bi₂Se₃ by over half.", "At Ca, Pd, Zn1, Zn2 and Zn3, a coarser mesh of k-points may change the gradient by up to a quarter, or by 0.04 × 10²¹ V/m² where it is small."], "caution": "Some of these results are doubtful; see the notes after them.", "structure": {"cell": {"a": 4.131, "c": 11.333}, "sites": [["Ca", "2g", 0, 0.5, 0.2487], ["Pd", "1a", 0, 0, 0], ["Au", "1b", 0.5, 0.5, 0], ["Au", "2g", 0, 0.5, 0.6434], ["Zn", "1c", 0.5, 0.5, 0.5], ["Zn", "1d", 0, 0, 0.5], ["Zn", "2g", 0, 0.5, 0.8665]], "relaxed_in": "r²SCAN", "starting_structure": "a calculated one from the Alexandria database"}, "values": {"sites": {"Ca": {"Vzz_1e21_V_per_m2": 1.29, "asymmetry": 0.0, "isotope": "43Ca", "quadrupole_coupling_size_MHz": 1.27, "highest_NQR_line_MHz": 0.273}, "Pd": {"Vzz_1e21_V_per_m2": 3.9, "asymmetry": 0.0, "isotope": "105Pd", "quadrupole_coupling_size_MHz": 62.2, "highest_NQR_line_MHz": 18.7}, "Au1": {"Vzz_1e21_V_per_m2": 10.4, "asymmetry": 0.0, "Vzz_axis": "along c", "isotope": "197Au", "quadrupole_coupling_size_MHz": 137, "highest_NQR_line_MHz": 68.7}, "Au2": {"Vzz_1e21_V_per_m2": -15.1, "asymmetry": 0.04, "Vzz_axis": "along c (towards a neighbouring Zn)", "isotope": "197Au", "quadrupole_coupling_size_MHz": 200, "highest_NQR_line_MHz": 99.9}, "Zn1": {"Vzz_1e21_V_per_m2": -1.55, "asymmetry": 0.0, "isotope": "67Zn", "quadrupole_coupling_size_MHz": 4.57, "highest_NQR_line_MHz": 1.37}, "Zn2": {"Vzz_1e21_V_per_m2": -1.41, "asymmetry": 0.0, "isotope": "67Zn", "quadrupole_coupling_size_MHz": 4.17, "highest_NQR_line_MHz": 1.25}, "Zn3": {"Vzz_1e21_V_per_m2": -5.26, "asymmetry": 0.06, "isotope": "67Zn", "quadrupole_coupling_size_MHz": 15.5, "highest_NQR_line_MHz": 4.66}}}, "ground_state": {"method": "r²SCAN", "program": "our DFT code", "energy_above_hull_meV_per_atom": 39, "magnetic_order": "none"}, "notes_on_the_results": {"notes": ["At Au2, a coarser mesh of k-points changes the gradient by 6%.", "By Löwdin's projections in our DFT code, Au1's d orbitals hold 9.74 electrons, and dxy + dx²−y² − (dxz + dyz)/2 − dz² is −0.01, with z along the axis of Vzz; Au2's d orbitals hold 9.75 electrons, and dxy + dx²−y² − (dxz + dyz)/2 − dz² is +0.01, with z along the axis of Vzz. These counts move charge from anions to cations, so they compare only between sites with like neighbours, and to about 0.03 electron. A positive imbalance makes Vzz more positive, but uneven p orbitals, which aren't counted, often outweigh it.", "The gradient at Pd is what is left of large parts that cancel. In our repeats of gradients over 0.3 × 10²¹ V/m² that passed our other checks, our DFT code's and VASP's sizes differed by over a quarter at 3 of 36 sites of Pd.", "The gradient at Au1 and Au2 is less sure than the known error says. Those of linear gold(I) were 11 to 38% too small, and those of square-planar gold(III) up to 1.9 mm/s off, most of all where the measured one is near zero."]}, "run_times": {"this_property": ["Our DFT code, r²SCAN single point with electric field gradients (10 atoms, 1,960 k-points): 1.9 min on 4 vCPUs (Intel Xeon).", "Our DFT code, r²SCAN single point with electric field gradients on a coarser k-mesh as a check (10 atoms, 968 k-points): 63 s on 4 vCPUs (Intel Xeon).", "Our DFT code, r²SCAN single point (10 atoms, 432 k-points): 34 s on 4 vCPUs (AMD EPYC).", "Together these used 14 vCPU-minutes."]}}